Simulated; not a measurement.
{"formula": "Rh3GaB", "space_group": "P6_3/mmc", "property": "Bader charges", "method": {"name": "r²SCAN, with Bader's analysis of the density", "program": "our DFT code", "known_error": "In our tests on over 100 crystals, our DFT code's and VASP's mean charges of an element differed by 0.01 e in the median, and by about 0.3 e at most, in perchlorates, where our DFT code's match a calculation with all the electrons."}, "notes": ["A Bader charge is not an oxidation state: in a salt it's usually smaller, and in an alloy it also counts how the atoms share the space.", "Our own script averages the atoms' charges, and gives any maximum of the density on a bond between two like atoms of a non-metal or metalloid to those atoms.", "Electrons between the atoms, as in an electride, count as an atom's unless the density has a maximum there."], "values": {"mean_charges_e": {"Rh": -0.3, "Ga": 0.59, "B": 0.32}, "mean_basin_volumes_Å3": {"Rh": 15.4, "Ga": 12.8, "B": 5.3}}, "structure": {"cell": {"a": 5.633, "c": 4.665}, "sites": [["Rh", "6h", 0.8259, 0.6518, 0.25], ["Ga", "2c", "1/3", "2/3", 0.25], ["B", "2a", 0, 0, 0]], "relaxed_in": "r²SCAN", "starting_structure": "a calculated one from the Alexandria database"}, "ground_state": {"method": "r²SCAN", "program": "our DFT code", "energy_above_hull_meV_per_atom": 122, "magnetic_order": "none"}, "run_times": {"this_property": ["Our DFT code, r²SCAN single point with Bader charges (10 atoms, 891 k-points): 26 s on 4 vCPUs (AMD EPYC)."]}}